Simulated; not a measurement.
{"formula": "MnNiZn2", "space_group": "I4/mmm", "property": "magnetic ground state among collinear orders", "method": {"name": "r²SCAN", "program": "dft", "known_error": "On metals of V to Ni other than oxides and halides in our tests, it told rightly whether a magnet has a net moment or is an antiferromagnet in 82 of 96, made strong magnets' net moments 14% too large on average, and gave moments to 13 of 22 that have no magnetic order. Its competing phases and elements may have used any of our builds. Put on one zero, their energies agreed within 0.13 meV per atom in nine of ten, but about one magnetic run in fifty ended in another state."}, "notes": ["The moments are spins alone, and a site's is that within a sphere whose radius is about 0.4 of its atom's shortest bond.", "Moments that are too large can reverse the polarisation's sign, as they do in iron.", "In our tests r²SCAN made most magnetic metals' net moments too large, a few by over half. A weak moment can be several times too large, and even a large one may not be real."], "caution": "Some of these results are doubtful; see the notes after them.", "values": {"magnetic_order": "ferromagnetic", "kind_of_order_is_decided_in_this_method": true, "net_moment_μB_per_formula_unit": 3.99, "magnetisation_T": 0.91, "site_moments_μB": {"Mn": 3.71, "Ni": 0.38, "Zn": -0.04}, "spin_polarisation_at_fermi_level_percent": -17, "list_of_orders": [{"order": "parallel spins", "energy_meV_per_magnetic_atom": 0}, {"order": "spins opposed in 1/4 of the Mn–Mn pairs at 3.73 Å and 1/4 at 4.52 Å", "energy_meV_per_magnetic_atom": 18.6}, {"order": "spins opposed in half of the Mn–Mn pairs at 3.73 Å and half at 4.52 Å", "energy_meV_per_magnetic_atom": 26}, {"order": "spins opposed in half of the Mn–Mn pairs at 3.73 Å and 1/4 at 4.52 Å", "energy_meV_per_magnetic_atom": 57}, {"order": "spins opposed in all of the Mn–Mn pairs at 3.73 Å and half at 4.52 Å", "energy_meV_per_magnetic_atom": 167}]}, "structure": {"cell": {"a": 3.755, "c": 7.237}, "sites": [["Mn", "2a", 0, 0, 0], ["Ni", "2b", 0, 0, 0.5], ["Zn", "4d", 0, 0.5, 0.25]], "relaxed_in": "r²SCAN", "starting_structure": "a calculated one from the Alexandria database"}, "ground_state": {"method": "r²SCAN", "program": "dft", "energy_above_hull_meV_per_atom": 11}, "notes_on_the_results": {"notes": ["By their coarse meshes of k-points, the list's energies can be several meV off.", "The polarisation is averaged over about 0.1 eV, and is negative since it favours the minority spin.", "This is the lowest state found from nine collinear starts. The list's distances and energies, per Mn, are from rougher runs with fewer k-points, on the structure relaxed from parallel spins. With the two compared states relaxed and with the full k-points, the best other state of short period (spins opposed in half of the pairs at 3.73 Å and half at 4.52 Å) lies 17.1 meV per Mn higher. An order that turns over less often, as with two layers up and two down, or unevenly, as with one spin in four, lies closer to parallel spins, at +10.8 meV per Mn with the full k-points, but isn't counted as the best other state. The list leaves out further states, from +86 up.", "The best other state, which lay at +26 meV per Mn in the rougher runs, has relaxed into a structure that differs from the ground state's by a strain of up to 4.0%. A start with parallel spins that is relaxed from there reaches no clearly lower form."]}}